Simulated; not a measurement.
{"formula": "InCrO3", "space_group": "R-3", "property": "band gap", "method": {"name": "HSE06, without phonons or spin–orbit coupling", "program": "dft", "known_error": "In our tests on 44 magnetic insulators of 3d metals, HSE06 missed the measured gap, mostly an edge of absorption, by 0.7 eV on average, and was usually too wide."}, "notes": ["The least direct gap is taken within one spin.", "HSE06's band edges were sought on its k-mesh, at points where the ground state's bands lie at or near their edges, and where its own levels pointed to a narrower gap. So a place that symmetry doesn't fix is usually taken from those bands, and is only rough.", "Excitations within a partly filled d shell can absorb light far below this gap.", "HSE06 with spin–orbit coupling isn't set up here for magnets.", "Spin–orbit coupling, which is left out, may change this gap.", "Coordinates of k are in the reciprocal axes of the conventional cell.", "The remaining notes are on the crystal's structure and ground state.", "r²SCAN+U can choose the wrong magnetic order, or give one to a crystal that really has none."], "caution": "The crystal's structure or ground state is in some doubt; see the notes after the results.", "values": {"band_gap_eV": 3.49, "gap_type": "indirect", "valence_top_at": "near k = (0.34, 0.04, 1)", "conduction_bottom_at": "Γ", "least_direct_gap_eV": 4.0, "least_direct_gap_at": "Γ", "band_gap_with_spin_orbit_eV": null, "sizes_of_the_largest_moments_within_atomic_spheres_μB": {"Cr": 2.49}}, "measured": ["Measured on InCrO3 (Pnma): ordered moment 2.5 μB (for Cr, at 1.5 K, by neutron diffraction, on a polycrystal).", "Measured on InCrO3 (Pnma): ordered moment 2.5 μB (for Cr, 1.5 K, neutron powder diffraction)."], "structure": {"cell": {"a": 5.242, "c": 14.137}, "sites": [["In", "6c", 0, 0, 0.1371], ["Cr", "6c", 0, 0, 0.3445], ["O", "18f", 0.0219, 0.3091, 0.255]], "relaxed_in": "r²SCAN+U (U = 1 eV on Cr)", "starting_structure": "a calculated one from the Alexandria database"}, "ground_state": {"method": "r²SCAN+U", "program": "dft", "energy_above_hull_meV_per_atom": 42, "band_gap_eV": 2.3, "magnetic_order": "ferromagnetic", "kind_of_order_is_decided_in_this_method": false}, "notes_on_the_results": {"notes": ["Both edges belong to the majority spin.", "The remaining notes are on the crystal's structure and ground state.", "The magnetic order is undecided, since the lowest states are too close to rank with confidence.", "The gap depends on the order: in r²SCAN+U and on the same k-points, another state, with opposed spins and no net moment, has a gap that is 0.29 eV wider."]}, "run_times": {"this_property": ["HSE06 single point with band energies (10 atoms, 4×4×4 k-mesh, bands at 2 k-points, spin-polarised): 23 s on 16 vCPUs (AMD EPYC)."]}}